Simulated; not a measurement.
{"formula": "Ca2MgZn3Al4", "space_group": "P-4m2", "property": "Bader charges", "method": {"name": "r²SCAN, with Bader's analysis of the density", "program": "our DFT code", "known_error": "In our tests on over 100 crystals, our DFT code's and VASP's mean charges of an element differed by 0.01 e in the median, and by about 0.3 e at most, in perchlorates, where our DFT code's match a calculation with all the electrons."}, "notes": ["Sites are numbered by element in the order of the structure's list, and are given only where an element's atoms differ by 0.05 e or more.", "A Bader charge is not an oxidation state: in a salt it's usually smaller, and in an alloy it also counts how the atoms share the space.", "Our own script averages the atoms' charges, and gives any maximum of the density on a bond between two like atoms of a non-metal or metalloid to those atoms.", "Electrons between the atoms, as in an electride, count as an atom's unless the density has a maximum there."], "structure": {"cell": {"a": 4.144, "c": 11.733}, "sites": [["Ca", "2g", 0, 0.5, 0.2648], ["Mg", "1a", 0, 0, 0], ["Zn", "1b", 0.5, 0.5, 0], ["Zn", "2g", 0, 0.5, 0.6352], ["Al", "1c", 0.5, 0.5, 0.5], ["Al", "1d", 0, 0, 0.5], ["Al", "2g", 0, 0.5, 0.8492]], "relaxed_in": "r²SCAN", "starting_structure": "a calculated one from the Alexandria database"}, "values": {"mean_charges_e": {"Ca": 1.37, "Mg": 1.45, "Zn": -1.46, "Al": 0.05}, "charges_of_unlike_sites_e": {"Zn1": -1.0, "Zn2": -1.7, "Al1": 0.65, "Al2": 0.63, "Al3": -0.54}, "mean_basin_volumes_Å3": {"Ca": 14.7, "Mg": 7.2, "Zn": 26.8, "Al": 21.2}}, "ground_state": {"method": "r²SCAN", "program": "our DFT code", "energy_above_hull_meV_per_atom": 58, "magnetic_order": "none"}, "run_times": {"this_property": ["Our DFT code, r²SCAN single point with Bader charges (10 atoms, 432 k-points): 30 s on 4 vCPUs (AMD EPYC)."]}}